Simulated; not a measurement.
{"formula": "LaMgNi2As2", "space_group": "P-3m1", "property": "relaxed structure and formation energy", "method": {"name": "r²SCAN", "program": "dft", "known_error": "On compounds other than oxides and halides in our tests, it missed measured formation enthalpies by 0.06 eV per atom and volumes by 1.6% on average. Its competing phases and elements may have used any of our builds. Put on one zero, their energies agreed within 0.13 meV per atom in nine of ten, but about one magnetic run in fifty ended in another state."}, "notes": ["A learned potential took the relaxation's first steps, and DFT finished it. No distortion of lower symmetry was looked for, except any that an order of spins or orbitals brings, so the crystal may be unstable against one.", "The hull is built from a list of measured and predicted phases of these elements, in the same method. Most of those were relaxed by a learned potential and then loosely by DFT, which in a few left the potential's cell as it was.", "In our tests the cohesive energies of 22 transition metals missed by 0.4 eV per atom on average, and a compound carries its elements' errors in proportion.", "The states at the Fermi level are averaged over about 0.1 eV.", "Our list of phases has no other structure of this formula, so none was compared."], "structure": {"cell": {"a": 4.126, "c": 7.046}, "sites": [["La", "1a", 0, 0, 0], ["Mg", "1b", 0, 0, 0.5], ["Ni", "2d", "1/3", "2/3", 0.3336], ["As", "2d", "1/3", "2/3", 0.7173]], "relaxed_in": "r²SCAN", "before_relaxation": {"source": "a calculated one from the Alexandria database", "space_group": "P-3m1", "cell": {"a": 4.161, "c": 7.039}, "sites": [["La", "1a", 0, 0, 0], ["Mg", "1b", 0, 0, 0.5], ["Ni", "2d", "1/3", "2/3", 0.3326], ["As", "2d", "1/3", "2/3", 0.7208]]}}, "values": {"formation_energy_eV_per_atom": -0.852, "energy_above_hull_meV_per_atom": 37, "cohesive_energy_eV_per_atom": 4.3, "band_gap_eV": 0.0, "states_at_fermi_level_per_eV_per_atom": 0.48, "unenhanced_sommerfeld_coefficient_mJ_per_K2_per_mol_of_atoms": 1.14, "density_g_per_cm3": 6.88, "volume_Å3_per_atom": 17.32, "magnetic_order": "none", "dimensions_of_bonding": 3, "is_polar": false, "nearest_neighbours_Å": {"Ni–As": 2.41, "Mg–Ni": 2.66, "La–As": 3.11}, "neighbours": {"La": "6 As at 3.11 Å and 6 Ni at 3.35 Å [LaAs₆ octahedron, angles 83 to 97°]", "Mg": "6 Ni at 2.66 Å and 6 As at 2.83 Å [MgAs₆ octahedron, angles 86 to 94°]", "Ni": "4 As (3 at 2.41 and 1 at 2.70 Å), 3 Mg at 2.66 Å, 3 Ni at 3.34 Å and 3 La at 3.35 Å", "As": "4 Ni (3 at 2.41 and 1 at 2.70 Å), 3 Mg at 2.83 Å and 3 La at 3.11 Å"}, "shortest_distances_of_other_pairs_Å": {"La–Mg": 3.52}, "lowest_mixture_of_other_formulas": [{"formula": "LaNi5As3", "space_group": "Cmcm", "share_of_atoms": 0.326, "formation_energy_eV_per_atom": -0.63, "structure_is_by_analogy": true}, {"formula": "Mg2Ni3As", "space_group": "P6_3/mmc", "share_of_atoms": 0.304, "formation_energy_eV_per_atom": -0.386, "structure_is_by_analogy": true}, {"formula": "LaAs", "space_group": "Fm-3m", "share_of_atoms": 0.261, "formation_energy_eV_per_atom": -1.838, "structure_is_from": "the Materials Project"}, {"formula": "Mg3As2", "space_group": "Ia-3", "share_of_atoms": 0.109, "formation_energy_eV_per_atom": -0.794, "structure_is_from": "the Materials Project"}], "energy_above_that_mixture_meV_per_atom": 37}, "notes_on_the_results": {"notes": ["Through its 6 As, La shares faces with 2 Mg, edges with 6 La and 6 Ni, and corners with 12 Mg and 12 Ni. Through its 6 As, Mg shares faces with 2 La and 6 Ni, edges with 6 Mg, and corners with 12 La and 6 Ni. Through its 4 As, Ni shares faces with 3 Mg, edges with 3 La and 3 Ni, and corners with 6 La, 3 Mg and 6 Ni (Ni–As–Ni 118°).", "The formation energy is relative to double hcp La, hcp Mg, ferromagnetic fcc Ni and black As (not its usual form).", "The LaNi₅As₃ in the mixture lies 20 meV per atom below a measured form, which is in space group Pnma (COD 7222508).", "No lower state came from starting with parallel or opposed spins. The first, coarse run had moments, which died in the relaxation."]}, "run_times": {"relaxation_and_ground_state": ["The learned potential PET-OMat, first guess at the structure, which DFT may not use (6 atoms): 12 s on 4 vCPUs (AMD EPYC).", "r²SCAN single point, 11 runs: from 5 s (6 atoms, 375 k-points, light settings) to 18 s (12 atoms, 225 k-points, spin-polarised, light settings) on 4 vCPUs (AMD EPYC), summing to 2.1 min.", "r²SCAN single point, 2 runs (12 atoms, 250 k-points, spin-polarised, light settings): 13 to 14 s each on 16 vCPUs (AMD EPYC).", "r²SCAN relaxation, 2 runs (6 atoms, 450 k-points, spin-polarised, 5 steps): 10 to 11 s each on 16 vCPUs (AMD EPYC).", "r²SCAN single point with band energies (6 atoms, 450 k-points, bands at 258 k-points): 19 s on 4 vCPUs (AMD EPYC).", "Together these used 23 vCPU-minutes."]}}